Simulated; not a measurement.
{"formula": "YAuAl", "space_group": "P-62m", "property": "relaxed structure and formation energy", "method": {"name": "r²SCAN", "program": "our DFT code", "known_error": "On alloys and other crystals with few anions or none in our tests, it missed measured formation enthalpies by 0.05 eV per atom and volumes by 1.5% on average. Its competing phases and elements may have used any of our builds. Put on one zero, their energies agreed within 0.13 meV per atom in nine of ten, but about one magnetic run in fifty ended in another state."}, "notes": ["A learned potential took the relaxation's first steps, and DFT finished it. No distortion of lower symmetry was looked for, except any that an order of spins or orbitals brings, so the crystal may be unstable against one.", "The values with spin–orbit coupling rest on a further run, with no atom moved. All the others leave it out. In our tests on six compounds, our DFT code and VASP differed by 0.01 eV per atom on average in the coupling's effect on the formation energy.", "The hull is built from a list of measured and predicted phases of these elements, in the same method. Most of those were relaxed by a learned potential and then loosely by DFT, which in a few left the potential's cell as it was.", "In our tests the cohesive energies of 22 transition metals missed by 0.4 eV per atom on average, and a compound carries its elements' errors in proportion.", "The states at the Fermi level are averaged over about 0.1 eV.", "A label such as Au1 counts that element's sites, in the structure's order.", "The formation energy is relative to hcp Y (ferromagnetic in r²SCAN, unlike the real metal; the moments lower that metal by about 40 meV per Y atom), fcc Au and fcc Al."], "structure": {"cell": {"a": 7.262, "c": 4.099}, "sites": [["Y", "3f", 0.4147, 0, 0], ["Au", "1a", 0, 0, 0], ["Au", "2d", "1/3", "2/3", 0.5], ["Al", "3g", 0.7613, 0, 0.5]], "relaxed_in": "r²SCAN", "before_relaxation": {"source": "a calculated one from the Alexandria database", "space_group": "P-62m", "cell": {"a": 7.395, "c": 4.023}, "sites": [["Y", "3f", 0.4121, 0, 0], ["Au", "1a", 0, 0, 0], ["Au", "2d", "1/3", "2/3", 0.5], ["Al", "3g", 0.7546, 0, 0.5]]}}, "values": {"formation_energy_eV_per_atom": -0.873, "energy_above_hull_meV_per_atom": 12, "cohesive_energy_eV_per_atom": 4.58, "band_gap_eV": 0.0, "states_at_fermi_level_per_eV_per_atom": 0.52, "unenhanced_sommerfeld_coefficient_mJ_per_K2_per_mol_of_atoms": 1.21, "density_g_per_cm3": 8.32, "volume_Å3_per_atom": 20.8, "magnetic_order": "none", "formation_energy_with_spin_orbit_eV_per_atom": -0.911, "band_gap_with_spin_orbit_eV": 0.0, "states_at_fermi_level_with_spin_orbit_per_eV_per_atom": 0.5, "dimensions_of_bonding": 3, "is_polar": false, "nearest_neighbours_Å": {"Au–Al": 2.68, "Y–Au": 3.0}, "neighbours": {"Y": "5 Au (4 at 3.00 and 1 at 3.01 Å) and 6 Al (2 at 3.25 and 4 at 3.32 Å)", "Au1": "6 Al at 2.68 Å and 3 Y at 3.01 Å", "Au2": "3 Al at 2.83 Å and 6 Y at 3.00 Å", "Al": "4 Au (2 at 2.68 and 2 at 2.83 Å), 2 Al at 3.00 Å and 6 Y (2 at 3.25 and 4 at 3.32 Å)"}, "shortest_distances_of_other_pairs_Å": {"Y–Y": 3.79}, "lowest_mixture_of_other_formulas": [{"formula": "Y3Au4Al4", "space_group": "Immm", "share_of_atoms": 0.458, "formation_energy_eV_per_atom": -0.838, "structure_is_by_analogy": true}, {"formula": "Y3Au2Al4", "space_group": "C2/m", "share_of_atoms": 0.375, "formation_energy_eV_per_atom": -0.749, "structure_is_from": "Alexandria"}, {"formula": "YAu", "space_group": "Cmcm", "share_of_atoms": 0.167, "formation_energy_eV_per_atom": -0.957, "structure_is_from": "the Materials Project"}], "energy_above_that_mixture_meV_per_atom": -48}, "notes_on_the_results": {"notes": ["The crystal lies 12 meV per atom above another structure of this formula, one from the Materials Project in space group Pnma. That structure has a formation energy of −0.885 eV per atom and 20.7 Å³ per atom, and is listed with 12 atoms in its primitive cell. On its own mesh of k-points, that structure's gap is zero in r²SCAN. The Materials Project or the COD lists a sample in that space group.", "The relaxed crystal is itself among the listed phases, one built by analogy with a form of ScAuAl.", "No lower state came from starting with parallel or opposed spins."]}, "run_times": {"relaxation_and_ground_state": ["The learned potential PET-MAD, first guess at the structure, which DFT may not use (9 atoms): 10 s on 4 vCPUs (AMD EPYC).", "Our DFT code, r²SCAN single point, 11 runs: from 10 s (9 atoms, 225 k-points, light settings) to 36 s (18 atoms, 5×5×5 k-mesh, spin-polarised, light settings) on 4 vCPUs (AMD EPYC), summing to 3.1 min.", "Our DFT code, r²SCAN single point, 3 runs (18 atoms, spin-polarised, light settings): from 25 s (180 k-points) to 31 s (162 k-points) on 16 vCPUs (AMD EPYC), summing to 82 s.", "Our DFT code, r²SCAN relaxation (9 atoms, 225 k-points, 9 steps): 21 s on 4 vCPUs (AMD EPYC).", "Our DFT code, r²SCAN relaxation (9 atoms, 588 k-points, 5 steps): 20 s on 16 vCPUs (AMD EPYC).", "Our DFT code, r²SCAN single point with band energies (9 atoms, 360 k-points, bands at 120 k-points): 11 s on 16 vCPUs (AMD EPYC).", "Our DFT code, r²SCAN single point with density of states (9 atoms, 112 k-points, 896-point k-mesh for the density of states): 18 s on 4 vCPUs (AMD EPYC).", "Our DFT code, r²SCAN+SOC single point with density of states (9 atoms, 112 k-points, 896-point k-mesh for the density of states): 19 s on 16 vCPUs (AMD EPYC).", "Together these used 51 vCPU-minutes."]}}